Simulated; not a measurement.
{"formula": "K2SrMgBr6", "space_group": "P2_1/c", "property": "refractive index and optical absorption", "method": {"name": "r²SCAN+rVV10 by independent particles, moved to HSE06's gap, without excitons, local fields, phonons or spin–orbit coupling", "program": "dft", "known_error": "In our tests on 54 crystals with direct gaps over 1.2 eV, it missed the refractive index measured below the gap by 3% on average, while Abbe numbers were about a quarter too high, and absorption near the edge was often only half the measured."}, "notes": ["The onsets rest on HSE06's gap, which is too narrow in such halides, and leave out excitons, which lower a real edge and so take back part of that error. In our tests on five, that gap lay from 1.5 eV under the measured edge of absorption to 0.3 above it.", "The remaining notes are on the crystal's structure and ground state.", "The gap of a halide in r²SCAN+rVV10 is typically 25 to 35% too narrow, by our tests."], "caution": "Some of these results are doubtful; see the notes after them.", "structure": {"cell": {"a": 7.416, "b": 7.926, "c": 13.057, "beta": 124.04}, "sites": [["K", "4e", 0.2841, 0.084, 0.7535], ["Sr", "2a", 0, 0, 0], ["Mg", "2d", 0.5, 0, 0.5], ["Br", "4e", 0.1567, 0.0274, 0.2667], ["Br", "4e", 0.2556, 0.6784, 0.0535], ["Br", "4e", 0.385, 0.2088, 0.056]], "relaxed_in": "r²SCAN+rVV10", "starting_structure": "a calculated one from the Alexandria database"}, "values": {"refractive_index_at_long_wavelengths": 1.74, "electronic_permittivity": 3.02, "refractive_index_at_589_nm": 1.77, "birefringence_at_long_wavelengths": 0.004, "birefringence_at_589_nm": 0.004, "abbe_number": 36, "onset_of_direct_absorption_at_1_per_μm_eV": 5.66, "onset_above_band_gap_eV": 0.04, "onset_of_direct_absorption_at_10_per_μm_eV": 6.3, "direct_absorption_at_589_nm_per_μm": 0, "efficiency_of_an_ideal_solar_cell_0.5_μm_thick_by_direct_absorption_percent": 0.0}, "ground_state": {"method": "r²SCAN+rVV10", "program": "dft", "energy_above_hull_meV_per_atom": 29, "magnetic_order": "none"}, "notes_on_the_results": {"notes": ["Every transition is moved up by 0.51 eV, which makes the least direct gap 5.62 eV, as in HSE06. That is also its band gap.", "The transition across r²SCAN+rVV10's least direct gap, at Γ, is allowed: its Kane energy 2|p|²/m is 3.17 eV, as a mean over polarisations. Another strong transition lies only 0.05 eV higher, and isn't counted.", "The polarisations' onsets lie close together: their spread, from where one reaches 1 per μm to where all do, is 0.04 eV.", "Up to 13 eV, the mean ε₂, smoothed by 0.1 eV, has peaks of 3.9 at 7.2 eV and 5.1 at 8.4 eV.", "Spin–orbit coupling, which is left out, narrows the least direct gap by 0.17 eV, and may move the onsets by as much."]}, "run_times": {"this_property": ["HSE06 single point with band energies (20 atoms, 8 k-points, bands at 6 k-points): 39 s on 16 vCPUs (Intel Xeon).", "r²SCAN+rVV10 single point with independent-particle optics (20 atoms, 36 k-points, 200 bands, k·p interpolation between the k-points): 60 s on 16 vCPUs (Intel Xeon).", "r²SCAN+rVV10 single point with independent-particle optics (20 atoms, 36 k-points, 1 k-point for the optics, 70 empty bands): 31 s on 16 vCPUs (Intel Xeon).", "Together these used 35 vCPU-minutes."]}}